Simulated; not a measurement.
{"formula": "La10Ge3Sb3", "space_group": "P-62m", "property": "Mössbauer parameters", "of": {"nucleus": "121Sb"}, "method": {"name": "r²SCAN", "program": "dft", "known_error": "In our tests its isomer shifts missed 16 measured ones by 0.5 mm/s on average, and its quadrupole couplings missed 83 measured ones of various elements, three of them Sb's, by 10% in the median."}, "notes": ["The parameters are for atoms at rest. Velocities are for the γ ray of 37.13 keV. The coupling is eQVzz, for the ground level's tabulated quadrupole moment Q of −543 mb (Stone, IAEA, INDC(NDS)-0833, 2021).", "The hyperfine field rests on the calculated magnetic order, leaves out its orbital and dipolar parts, and isn't given as a value. At Sb in Pd₂MnSb it was 15% too large (Phys. Rev. C 13, OSTI 7362589).", "The isomer shift is against InSb, from the density at the nucleus by a straight line that is fitted to the measured shifts of 16 sites. In our tests that line put InSb itself at +0.47 mm/s, and not at zero. How well it ranks similar crystals hasn't been tested.", "Spin–orbit coupling is left out, which can move the gradients at and beside Sb. In our tests it moved some heavy elements' by next to nothing, and Bi's in Bi₂Se₃ by over half.", "The gradients are those of the magnetic state, whose order, uneven filling of the orbitals or slight distortion can give a site a gradient or an asymmetry that the structure's symmetry forbids.", "The remaining notes are on the crystal's structure and ground state.", "r²SCAN can give a metal moments that are too large, or that the real one lacks, and can choose the wrong order."], "structure": {"cell": {"a": 9.408, "c": 6.688}, "sites": [["La", "3f", 0.2632, 0, 0], ["La", "3g", 0.7367, 0, 0.5], ["La", "4h", "1/3", "2/3", 0.2404], ["Ge", "3f", 0.6227, 0, 0], ["Sb", "3g", 0.3835, 0, 0.5]], "relaxed_in": "r²SCAN", "starting_structure": "a calculated one from the Alexandria database"}, "values": {"sites": {"Sb": {"isomer_shift_mm_per_s": 1.28, "quadrupole_coupling_mm_per_s": -2.82, "Vzz_1e21_V_per_m2": 6.42, "asymmetry": 0.31, "Vzz_axis": "along c", "contact_hyperfine_field_T": null}}}, "ground_state": {"method": "r²SCAN", "program": "dft", "energy_above_hull_meV_per_atom": 56, "magnetic_order": "ferromagnetic"}, "notes_on_the_results": {"notes": ["At Sb the calculation gives a contact hyperfine field of −4.4 T, counted as positive along the crystal's net spin moment.", "By Löwdin's projections, Sb's valence shell holds 1.50 s and 3.76 p electrons, of which the p orbital along the axis of Vzz holds 1.25 electrons, and the two across it 1.26 each on average. These counts move charge from anions to cations, so they compare only between sites with like neighbours, and to about 0.03 electron. In our tests an imbalance of under 0.2 electron followed the gradient poorly. In a few test crystals an s electron was worth about −19 mm/s of shift, and a p electron +1."]}, "run_times": {"this_property": ["r²SCAN single point with electric field gradients, 2 runs (16 atoms, spin-polarised): 3.2 min (216 k-points) and 4.7 min (490 k-points) on 16 vCPUs (Intel Xeon).", "r²SCAN single point (16 atoms, 216 k-points, spin-polarised): 3.3 min on 16 vCPUs (Intel Xeon).", "Together these used 3.0 vCPU-hours."]}}